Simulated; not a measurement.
{"formula": "NbMnRuSn", "space_group": "F-43m", "property": "Mössbauer parameters", "of": {"nucleus": "99Ru"}, "method": {"name": "r²SCAN", "program": "dft", "known_error": "In our tests its isomer shifts missed 11 measured ones by 0.06 mm/s on average, of a range of 1.9."}, "notes": ["The parameters are for atoms at rest. Velocities are for the γ ray of 89.4 keV. The coupling is eQVzz, for the excited level's tabulated quadrupole moment Q of +231 mb (Stone, IAEA, INDC(NDS)-0833, 2021).", "The hyperfine field rests on the calculated magnetic order, leaves out its orbital and dipolar parts, which can be as large, and isn't given as a value. In our tests on two oxides, with parallel spins, it was 0.9 and 2.9 times the measured one.", "The isomer shift is against Ru metal, from the density at the nucleus by a straight line that is fitted to the measured shifts of 11 sites. Four of those are complex ions, which we calculated in salts of our own choice. We haven't compared this nucleus's calculated couplings with measured ones.", "Spin–orbit coupling is left out, which can move the gradients at and beside Sn. In our tests it moved some heavy elements' by next to nothing, and Bi's in Bi₂Se₃ by over half.", "The gradients are those of the magnetic state, whose order, uneven filling of the orbitals or slight distortion can give a site a gradient or an asymmetry that the structure's symmetry forbids.", "The remaining notes are on the crystal's structure and ground state.", "r²SCAN can give a metal moments that are too large, or that the real one lacks, and can choose the wrong order."], "caution": "The crystal's structure or ground state is in some doubt; see the notes after the results.", "values": {"sites": {"Ru": {"isomer_shift_mm_per_s": -0.36, "quadrupole_coupling_mm_per_s": 0.05, "Vzz_1e21_V_per_m2": 0.64, "asymmetry": 0, "Vzz_axis": "along ⟨100⟩", "contact_hyperfine_field_T": null}}}, "structure": {"cell": {"a": 6.374}, "sites": [["Nb", "4a", 0, 0, 0], ["Mn", "4c", 0.25, 0.25, 0.25], ["Ru", "4d", 0.75, 0.75, 0.75], ["Sn", "4b", 0.5, 0.5, 0.5]], "relaxed_in": "r²SCAN", "starting_structure": "a calculated one from the Open Quantum Materials Database"}, "ground_state": {"method": "r²SCAN", "program": "dft", "energy_above_hull_meV_per_atom": 83, "magnetic_order": "antiferromagnetic"}, "notes_on_the_results": {"notes": ["At Ru the calculation gives a contact hyperfine field of size 10.0 T.", "By Löwdin's projections, Ru's d orbitals hold 7.51 electrons, and dxy + dx²−y² − (dxz + dyz)/2 − dz² is +0.02, with z along the axis of Vzz. These counts move charge from anions to cations, so they compare only between sites with like neighbours, and to about 0.03 electron. A positive imbalance makes Vzz more positive, but uneven p orbitals, which aren't counted, often outweigh it.", "The structure's symmetry would allow no gradient at Ru, but the magnetic order, or a distortion too slight to be shown, breaks that symmetry.", "The remaining notes are on the crystal's structure and ground state.", "In its magnetic order, a distortion strains the crystal by up to 0.4%, which is averaged out in the structure that is given."]}, "run_times": {"this_property": ["r²SCAN single point with electric field gradients, 2 runs (8 atoms, spin-polarised): 35 s (1,372 k-points) and 54 s (2,916 k-points) on 16 vCPUs (AMD EPYC).", "r²SCAN single point (8 atoms, 640 k-points, spin-polarised): 58 s on 4 vCPUs (AMD EPYC).", "Together these used 28 vCPU-minutes."]}}